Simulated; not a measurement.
{"formula": "RhCuZnGa", "space_group": "Pmmm", "property": "electric field gradients and quadrupole couplings", "method": {"name": "r²SCAN", "program": "dft", "known_error": "In our tests on 74 crystals, 83 quadrupole couplings of various elements lay typically 10% from the measured ones, and within 25% four times in five, though small ones can be far off."}, "notes": ["The gradients are for atoms at rest. Vzz is the tensor's principal value of largest size. A coupling is the size of eQVzz/h, for the isotope's tabulated quadrupole moment Q (Stone, IAEA, INDC(NDS)-0833, 2021)."], "caution": "Some of these results are doubtful; see the notes after them.", "structure": {"cell": {"a": 3.43, "b": 3.869, "c": 3.959}, "sites": [["Rh", "1a", 0, 0, 0], ["Cu", "1g", 0, 0.5, 0.5], ["Zn", "1d", 0.5, 0, 0.5], ["Ga", "1f", 0.5, 0.5, 0]], "relaxed_in": "r²SCAN", "starting_structure": "a calculated one from the Alexandria database"}, "values": {"sites": {"Rh": {"Vzz_1e21_V_per_m2": -3.15, "asymmetry": 0.07}, "Cu": {"Vzz_1e21_V_per_m2": 4.1, "asymmetry": 0.53, "Vzz_axis": "along a", "isotope": "63Cu", "quadrupole_coupling_size_MHz": 21.8, "highest_NQR_line_MHz": 11.4}, "Zn": {"Vzz_1e21_V_per_m2": 3.61, "asymmetry": 0.4, "isotope": "67Zn", "quadrupole_coupling_size_MHz": 10.6, "highest_NQR_line_MHz": 3.1}, "Ga": {"Vzz_1e21_V_per_m2": 4.56, "asymmetry": 0.39, "isotope": "69Ga", "quadrupole_coupling_size_MHz": 18.9, "highest_NQR_line_MHz": 9.66}}}, "ground_state": {"method": "r²SCAN", "program": "dft", "energy_above_hull_meV_per_atom": 62, "magnetic_order": "none"}, "notes_on_the_results": {"notes": ["By Löwdin's projections, Cu's d orbitals hold 9.75 electrons, and dxy + dx²−y² − (dxz + dyz)/2 − dz² is 0.00, with z along the axis of Vzz. These counts move charge from anions to cations, so they compare only between sites with like neighbours, and to about 0.03 electron. A positive imbalance makes Vzz more positive, but uneven p orbitals, which aren't counted, often outweigh it.", "At Rh, Zn and Ga, a coarser mesh of k-points may change the gradient by up to a quarter, or by 0.04 × 10²¹ V/m² where it is small."]}, "run_times": {"this_property": ["r²SCAN single point with electric field gradients, 2 runs (4 atoms): 18 s (7,140 k-points) and 38 s (18,400 k-points) on 16 vCPUs (AMD EPYC).", "r²SCAN single point (4 atoms, 4,004 k-points): 42 s on 4 vCPUs (AMD EPYC).", "Together these used 18 vCPU-minutes."]}}